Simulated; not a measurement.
{"formula": "Li2UZr2S6", "space_group": "C2/m", "property": "magnetic ground state among collinear orders", "method": {"name": "r²SCAN", "program": "dft", "known_error": "On compounds of Ce, Yb and the actinides in our tests, it told rightly whether a magnet has a net moment or is an antiferromagnet in 29 of 41, and gave moments to 30 of 43 that have no magnetic order. Its competing phases and elements may have used any of our builds. Put on one zero, their energies agreed within 0.13 meV per atom in nine of ten, but about one magnetic run in fifty ended in another state."}, "notes": ["The moments are spins alone, and a site's is that within a sphere whose radius is about 0.4 of its atom's shortest bond.", "The values with spin–orbit coupling rest on a further run, with no atom moved and the spins started along c. All the others leave it out. A small change in an actinide's spin doesn't show that the coupling matters little.", "A partly filled 5f shell has several states in r²SCAN, and a calculation can end in one that is up to 0.1 eV per atom above the lowest, with another gap and another ranking of the magnetic orders. In our tests, r²SCAN's volumes for metals with moments on uranium ran from 4% too small to 7% too large.", "The moments on uranium are the spins alone, without the orbital moment, which opposes the spin and is usually as large or larger. The real moments on uranium, and their order, may be quite different, and in many such metals they vanish.", "DFT can miss strong correlation in the 5f bands of uranium, so the real states at the Fermi level may be quite different.", "r²SCAN can give a metal moments that are too large, or that the real one lacks, and can choose the wrong order."], "caution": "Some of these results are doubtful; see the notes after them.", "structure": {"cell": {"a": 6.474, "b": 11.319, "c": 6.586, "beta": 109.36}, "sites": [["Li", "4g", 0, 0.1691, 0], ["U", "2c", 0, 0, 0.5], ["Zr", "4h", 0, 0.3353, 0.5], ["S", "4i", 0.265, 0, 0.2519], ["S", "8j", 0.246, 0.323, 0.2556]], "relaxed_in": "r²SCAN", "starting_structure": "a calculated one from the Alexandria database"}, "values": {"magnetic_order": "antiferromagnetic", "kind_of_order_is_decided_in_this_method": true, "net_moment_μB_per_formula_unit": 0.0, "site_moments_μB": {"U": [2.22, -2.22], "Zr": [0.07, -0.07]}, "with_spin_orbit": {"sizes_of_spin_moments_μB": {"U": 2.07}}, "without_it_on_the_same_k_points": {"sizes_of_spin_moments_μB": {"U": 2.22}}, "list_of_orders": [{"order": "the ground state's order (spins opposed in none of the U–U pairs at 6.47 Å, all at 6.52 Å and all at 6.59 Å)", "energy_meV_per_magnetic_atom": -6.6}, {"order": "spins opposed in all of the U–U pairs at 6.47 Å, half at 6.52 Å and none at 6.59 Å", "energy_meV_per_magnetic_atom": -6.1}, {"order": "spins opposed in none of the U–U pairs at 6.47 Å, all at 6.52 Å and none at 6.59 Å", "energy_meV_per_magnetic_atom": -3.3}, {"order": "spins opposed in all of the U–U pairs at 6.47 Å, half at 6.52 Å and all at 6.59 Å", "energy_meV_per_magnetic_atom": -2.8}, {"order": "parallel spins", "energy_meV_per_magnetic_atom": 0}]}, "ground_state": {"method": "r²SCAN", "program": "dft", "energy_above_hull_meV_per_atom": 50}, "notes_on_the_results": {"notes": ["By their coarse meshes of k-points, the list's energies can be several meV off.", "Spins are parallel out to 6.47 Å, and opposed in all of the U–U pairs at 6.52 Å and in all at 6.59 Å. With its spins parallel, the net moment is 3.30 μB per formula unit, which counts the spin outside the spheres too.", "This is the lowest state found from seven collinear starts. The list's distances and energies, per U, are from rougher runs with fewer k-points, on the structure relaxed from parallel spins. With the full k-points, and relaxed only where that promised a gain, this state lies 5.9 meV per U below parallel spins. Relaxing this order promised next to no gain, so its structure is the one to which the parallel start relaxed. The list leaves out further states, from −1.3 up."]}}